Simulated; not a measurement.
{"formula": "Na2Fe2Cl7", "space_group": "P2_1", "property": "refractive index and optical absorption", "method": {"name": "r²SCAN+U+rVV10 by independent particles, moved to HSE06's gap, without excitons, local fields, phonons or spin–orbit coupling", "program": "dft", "known_error": "We have no test on magnets, and in our tests on 54 other crystals with direct gaps over 1.2 eV, it missed the refractive index measured below the gap by 3% on average."}, "notes": ["In a magnet one shift for all transitions is crude, and those within an ion's own shell, which colour many such crystals, are missing.", "The onsets share the error of HSE06's gap. In our tests on 44 magnetic insulators of 3d metals, HSE06 missed the measured gap, mostly an edge of absorption, by 0.7 eV on average, and was usually too wide.", "Coordinates of k are in the reciprocal axes of the conventional cell.", "The remaining notes are on the crystal's structure and ground state.", "In our tests on five chlorides and bromides, the gap in r²SCAN with a U was up to 1.5 eV too narrow.", "r²SCAN+U+rVV10 can choose the wrong magnetic order, or give one to a crystal that really has none.", "With a U, an order of the d orbitals can distort a crystal far more than it really does."], "caution": "The crystal's structure or ground state is in some doubt; see the notes after the results.", "structure": {"cell": {"a": 6.407, "b": 12.933, "c": 7.114, "beta": 96.57}, "sites": [["Na", "2a", 0.0754, 0, 0.1315], ["Na", "2a", 0.1741, 0.174, 0.6288], ["Fe", "2a", 0.3084, 0.4697, 0.4757], ["Fe", "2a", 0.4252, 0.7193, 0.8667], ["Cl", "2a", 0.1115, 0.5436, 0.2235], ["Cl", "2a", 0.1772, 0.6428, 0.6648], ["Cl", "2a", 0.2028, 0.3742, 0.7235], ["Cl", "2a", 0.2599, 0.8148, 0.052], ["Cl", "2a", 0.3377, 0.01, 0.4624], ["Cl", "2a", 0.3421, 0.2976, 0.2943], ["Cl", "2a", 0.4012, 0.0973, 0.9643]], "relaxed_in": "r²SCAN+U+rVV10 (U = 2.5 eV on Fe)", "starting_structure": "a calculated one from the Alexandria database"}, "values": {"refractive_index_at_long_wavelengths": 1.72, "electronic_permittivity": 2.96, "refractive_index_at_589_nm": 1.78, "refractive_index_at_589_nm_by_polarisation": {"at 38° from a": 1.77, "along b": 1.78, "at 32° from c": 1.81}, "birefringence_at_long_wavelengths": 0.03, "birefringence_at_589_nm": 0.043, "abbe_number": null, "onset_of_direct_absorption_at_1_per_μm_eV": 2.96, "onset_above_band_gap_eV": 1.17, "onset_of_direct_absorption_at_10_per_μm_eV": 3.49, "direct_absorption_at_589_nm_per_μm": 0, "efficiency_of_an_ideal_solar_cell_0.5_μm_thick_by_direct_absorption_percent": 2.6}, "ground_state": {"method": "r²SCAN+U+rVV10", "program": "dft", "energy_above_hull_meV_per_atom": 66, "magnetic_order": "ferrimagnetic"}, "notes_on_the_results": {"notes": ["Every transition is moved up by 0.80 eV, which makes the least direct gap 2.94 eV, as in HSE06. The band gap in HSE06 is 1.79 eV, and without a phonon or the flip of a spin nothing is absorbed between the two.", "The transition across r²SCAN+U+rVV10's least direct gap, at the zone-boundary point k = (0, 0, 0.5), is weak: its Kane energy 2|p|²/m is 0.05 eV, as a mean over polarisations. Several states lie at each end, and the Kane energy is summed over those at one end. No transition at that point up to 3.0 eV higher has a mean Kane energy of 1 eV.", "The polarisations' onsets lie close together: their spread, from where one reaches 1 per μm to where all do, is 0.05 eV.", "Up to 10 eV, the mean ε₂, smoothed by 0.1 eV, has peaks of 1.6 at 3.7 eV, 1.4 at 4.3 eV, 1.2 at 6.0 eV and 1.3 at 7.3 eV.", "The mean index rises by 0.0642 from 656 to 486 nm, for an Abbe number of 12.2, which doesn't count, since with the flip of a spin the crystal could absorb some of that light across its band gap.", "Sunlight (AM1.5G) offers 19.8 mA/cm² above the band gap of 1.79 eV, of which a film 500 nm thick on a mirror, with no reflection at its front, absorbs 2.0 by direct transitions. With only the radiative loss of a perfect absorber with that gap, a film's efficiency would be 2.6%.", "The remaining notes are on the crystal's structure and ground state.", "The crystal's relaxation moved far from the starting structure.", "The crystal's relaxation began in space group P2_1/c with 22 atoms in the primitive cell, and didn't keep that symmetry.", "In rougher runs, whose k-points may differ, another magnetic order lies only 0.3 meV per Fe below the one that is given, and has a gap in r²SCAN+U+rVV10 that is about 0.4 eV wider.", "Against the structure on which the magnetic orders were first compared, the lowest one's relaxation shifts atoms by up to 1.18 Å."]}, "run_times": {"this_property": ["HSE06 single point with band energies (22 atoms, 12 k-points, bands at 7 k-points, spin-polarised): 3.4 min on 16 vCPUs (Intel Xeon).", "r²SCAN+U+rVV10 single point with independent-particle optics (22 atoms, 64 k-points, 225 bands, k·p interpolation between the k-points, spin-polarised): 4.8 min on 16 vCPUs (Intel Xeon).", "r²SCAN+U+rVV10 single point with independent-particle optics (22 atoms, 64 k-points, 1 k-point for the optics, 60 empty bands, spin-polarised): 5.6 min on 16 vCPUs (Intel Xeon).", "Together these used 3.7 vCPU-hours."]}}